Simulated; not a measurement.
{"formula": "Rb2Cu3FeF12", "space_group": "P1", "property": "magnetic ground state among collinear orders", "method": {"name": "r²SCAN+U (U = 3 eV on Cu and 2.5 eV on Fe)", "program": "dft", "known_error": "On oxides and halides with a U in our tests, it told rightly whether a magnet has a net moment or is an antiferromagnet in 158 of 184, missed measured ordered moments by 0.3 μB on average, and gave an order to 10 of 11 that really have none. Its competing phases and elements may have used any of our builds. Put on one zero, their energies agreed within 0.13 meV per atom in nine of ten, but about one magnetic run in fifty ended in another state."}, "notes": ["The moments are spins alone, and a site's is that within a sphere whose radius is about 0.4 of its atom's shortest bond.", "A label such as Cu3 counts that element's sites, in the structure's order.", "In our tests on five chlorides and bromides, the gap in r²SCAN with a U was up to 1.5 eV too narrow. We have tested no fluoride, whose gap may be several eV too narrow.", "Where Cu is beyond divalent, the gap and the moments can be false: r²SCAN with a U gave both to LaCuO₃, whose films are paramagnetic metals (Wang et al., arXiv:2504.07369, 2025).", "With a U, an order of the d orbitals can distort a crystal far more than it really does."], "caution": "Some of these results are doubtful; see the notes after them.", "values": {"magnetic_order": "antiferromagnetic", "kind_of_order_is_decided_in_this_method": false, "net_moment_μB_per_formula_unit": 0.0, "site_moments_μB": {"Cu3": [0.82, -0.82], "Cu1": [0.84, -0.84], "Cu2": [1.18, -1.18], "Fe": [4.04, -4.04], "F5": [0.1, -0.1], "F10": [0.13, -0.13], "F6": [0.13, -0.13], "F8": [0.09, -0.09], "F9": [0.13, -0.13], "F4": [0.09, -0.09], "F1": [0.11, -0.11], "F2": [0.06, -0.06], "F3": [0.05, -0.05]}, "list_of_orders": [{"order": "the ground state's order (spins opposed in half of the Cu–Cu pairs at 3.49 Å, 1/4 at 3.63 Å, 3/4 of the Cu–Fe pairs at 3.65 Å and all at 3.67 Å)", "energy_meV_per_magnetic_atom": -37}, {"order": "Cu opposed to Fe (spins opposed in none of the Cu–Cu pairs at 3.49 Å, none at 3.63 Å, all of the Cu–Fe pairs at 3.65 Å and all at 3.67 Å)", "energy_meV_per_magnetic_atom": -36}, {"order": "spins opposed in none of the Cu–Cu pairs at 3.49 Å, half at 3.63 Å, half of the Cu–Fe pairs at 3.65 Å and all at 3.67 Å", "energy_meV_per_magnetic_atom": -30}, {"order": "parallel spins", "energy_meV_per_magnetic_atom": 0}]}, "structure": {"cell": {"a": 6.972, "b": 7.233, "c": 7.283, "alpha": 92.57, "beta": 118.18, "gamma": 118.04}, "sites": [["Rb", "1a", 0, 0, 0], ["Rb", "1a", 0.4755, 0.2422, 0.7154], ["Cu", "1a", 0.2365, 0.6493, 0.324], ["Cu", "1a", 0.7318, 0.1509, 0.3188], ["Cu", "1a", 0.7319, 0.6493, 0.3243], ["Fe", "1a", 0.233, 0.6501, 0.8198], ["F", "1a", 0.0033, 0.744, 0.6695], ["F", "1a", 0.0913, 0.5747, 0.9977], ["F", "1a", 0.3831, 0.7393, 0.6488], ["F", "1a", 0.4762, 0.5717, 0.9766], ["F", "1a", 0.4786, 0.5723, 0.3879], ["F", "1a", 0.4849, 0.9913, 0.3872], ["F", "1a", 0.4906, 0.9597, 0.018], ["F", "1a", 0.5887, 0.3222, 0.235], ["F", "1a", 0.8739, 0.9777, 0.3955], ["F", "1a", 0.9707, 0.3087, 0.2423], ["F", "1a", 0.9748, 0.3449, 0.619], ["F", "1a", 0.9887, 0.7192, 0.2648]], "relaxed_in": "r²SCAN+U (U = 3 eV on Cu and 2.5 eV on Fe)", "starting_structure": "a guess, made by putting other elements into another crystal's structure, and relaxing or resizing it with learned potentials"}, "ground_state": {"method": "r²SCAN+U", "program": "dft", "energy_above_hull_meV_per_atom": 2}, "notes_on_the_results": {"notes": ["By their coarse meshes of k-points, the list's energies can be several meV off.", "The crystal's relaxation began in space group R-3m with 18 atoms in the primitive cell, and didn't keep that symmetry.", "The magnetic order is undecided, since the lowest states are too close to rank with confidence. One of them has a net moment of 1.0 μB per formula unit, and the values are for another. Spins are parallel out to 3.45 Å, and opposed in all of the Cu1–Cu3 pairs at 3.52 Å and in all of the Cu2–Cu3 pairs at 3.60 Å. The spins form (−1 1 2) layers 1.6 Å apart, two up and two down. The pairs that F bridges at over 140° are Cu–F–Fe at 3.67 Å (145 to 146°), all opposed.", "This is the lowest state found from 12 collinear starts. The list's distances and energies, per Cu or Fe atom, are from rougher runs with fewer k-points, on the structure relaxed from parallel spins. With the two compared states relaxed and with the full k-points, this state lies 43 meV per Cu or Fe atom below parallel spins. The list leaves out further states, from −24 up.", "The electrons with a U may settle in several states, and this is the lowest that a search found in this cell. The orbitals with a U have less symmetry than the starting structure, and the atoms were free to follow."]}}